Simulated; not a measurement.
{"formula": "TeO2", "space_group": "C2", "property": "spin–orbit splittings at the band edges", "method": {"name": "r²SCAN with spin–orbit coupling", "program": "dft", "known_error": "In our tests on 11 semiconductors with no atom heavier than tellurium, r²SCAN's split-off energies were typically 5% under the measured ones (in Carrier and Wei, arXiv:cond-mat/0403409), while its gaps are usually too narrow, and its spin splittings have had only one test against measurement (Sakano et al., arXiv:1205.3005)."}, "notes": ["The bands, and so the gap, were made self-consistent with spin–orbit coupling, with no atom moved.", "Coordinates of k are in the reciprocal axes of the conventional cell.", "The remaining notes are on the crystal's structure and ground state.", "The gap in r²SCAN is typically 20 to 30% too narrow, by our tests."], "structure": {"cell": {"a": 7.683, "b": 4.657, "c": 5.363, "beta": 95.55}, "sites": [["Te", "4c", 0.1365, 0, 0.2728], ["O", "2a", 0, 0.7901, 0], ["O", "2b", 0, 0.7952, 0.5], ["O", "4c", 0.1959, 0.214, 0.6871]], "relaxed_in": "r²SCAN", "starting_structure": "a calculated one from the Alexandria database"}, "values": {"r²SCAN_gap_without_the_coupling_eV": 3.5, "r²SCAN_gap_with_the_coupling_eV": 3.4, "valence_top_at": "zone-boundary point k = (0, 0, 0.5)", "conduction_bottom_at": "near k = (0.27, 0.02, 0.47)", "valence_spin_splitting_meV": 0, "valence_spin_splitting_coefficient_α_eV_Å": 0.11, "conduction_spin_splitting_meV": 140}, "measured": ["Measured on TeO2 (amorphous): optical gap 3.44 eV.", "Measured on TeO2 (amorphous): optical gap 3.37 eV."], "ground_state": {"method": "r²SCAN", "program": "dft", "energy_above_hull_meV_per_atom": 35, "magnetic_order": "none"}, "notes_on_the_results": {"notes": ["Without the coupling, neither edge is a threefold level that lies clear of the other bands, so no split-off energy is given.", "Spins at the valence edge: the band's two branches lie within 1 meV of each other. Near the zone-boundary point k = (0, 0, 0.5) they part by 2αk, with a linear coefficient α of 0.11 eV Å along [1 0 −3] and under 0.05 across it. The spins mix Rashba's pattern with a radial one. Their component along any one axis makes up at most 87% of their squared length, with each direction of k weighted by its splitting squared. Rashba's pattern makes up 60% of the spins' squared length, with the same weights.", "Spins at the conduction edge: the band's two branches lie 138 meV apart. The edge is a valley away from the k-points at which time reversal makes them meet, so it has no linear coefficient. Of such points the band comes nearest to the edge at the zone-boundary point k = (0, 0, 0.5), 89 meV higher, near which its branches part by 2αk, with α of 0.51 eV Å roughly along [1 0 1], 0.19 along [0 1 0], and next to nothing at right angles to both.", "The remaining notes are on the crystal's structure and ground state.", "The crystal lies 35 meV per atom above another structure of this formula, a measured one (COD 1520934) in space group P2_12_12_1.", "Another structure of this formula, a measured one (COD 1530871) in space group P4_32_12, lies 34 meV per atom below the crystal."]}, "run_times": {"this_property": ["r²SCAN+SOC single point with band energies (6 atoms, 90 k-points, with a search for the band edges over many further k-points): 15 s on 16 vCPUs (AMD EPYC)."]}}